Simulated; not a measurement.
{"formula": "Ge2Sb2S5", "space_group": "P-3m1", "property": "Seebeck coefficient against doping and temperature", "of": {"carriers": "electrons"}, "method": {"name": "Boltzmann equation at a constant relaxation time, on HSE06's bands with spin–orbit coupling, as our own script fitted them to its levels and r²SCAN's", "program": "The DFT code and BoltzTraP2 26.3.1", "known_error": "In our tests on five undoped semimetals at 300 K, it had the wrong sign in two, and missed the measured coefficients by 8 to 79 μV/K, while it gave another, Fe₂VAl, a false gap of about 1 eV. In later tests with the DFT code on ScAs and WSi₂, whose bands overlap by over 1 eV, it had the right signs, and missed their small coefficients by up to 7 μV/K. In our tests on 16 doped crystals with gaps under 1 eV in r²SCAN, it missed 66 measured coefficients by 20 μV/K in the median, and nine in ten by under 70. Our checks add no k-points between the lines that a note describes, so a value can occasionally be off by several times what they show, above all where many bands cross near an edge, as in a supercell."}, "notes": ["Each mass is that of one parabolic band with as many electrons and the same conductivity or Seebeck coefficient. Those are of the electrons alone, and count the undoped crystal's own among them.", "The values without an axis are for grains of all orientations side by side.", "While one sign of carrier conducts, the coefficient depends on how the relaxation time changes with energy, and not on its length. The second set of values has scattering in proportion to the density of states, which in doped crystals missed measurements by more, nearly always falling short, and sometimes had the wrong sign.", "The highest power factor is sought among the dopings of 10¹⁷ to 10²¹ per cm³ that give the coefficient the carriers' own sign, and leave the Fermi level within 0.5 eV of the gap.", "Doping only moves the Fermi level in the static crystal's bands, which is crude at 10²¹ per cm³. Phonon drag and polarons are left out, and whether the crystal can be so doped or so heated isn't calculated."], "caution": "Some of these results are doubtful; see the notes after them.", "structure": {"cell": {"a": 3.788, "c": 16.532}, "sites": [["Ge", "2c", 0, 0, 0.3415], ["Sb", "2d", "1/3", "2/3", 0.1121], ["S", "1a", 0, 0, 0], ["S", "2d", "1/3", "2/3", 0.4127], ["S", "2d", "1/3", "2/3", 0.7969]], "relaxed_in": "r²SCAN+rVV10", "starting_structure": "a calculated one from the Alexandria database"}, "values": {"net_doping_per_cm3": [1e+18, 1e+19, 1e+20, 1e+21], "seebeck_coefficient_microvolt_per_K": {"300 K": [-23, -87, -154, -34], "600 K": [-51, -61, -128, -65], "900 K": [-61, -65, -100, -85]}, "seebeck_coefficient_with_scattering_by_density_of_states_microvolt_per_K": {"300 K": [21, -34, -114, -29], "600 K": [12, 4, -67, -53], "900 K": [7, 3, -31, -65]}, "seebeck_coefficient_by_axis_microvolt_per_K": {"a": {"300 K": [-17, -85, -164, -38], "600 K": [-54, -65, -137, -70], "900 K": [-68, -72, -108, -91]}, "c": {"300 K": [-41, -94, -123, 9], "600 K": [-37, -43, -86, -1], "900 K": [-25, -28, -48, -14]}}, "conductivity_over_relaxation_time_1e18_per_ohm_m_s": {"300 K": [1.7, 1.8, 5.9, 40], "600 K": [6.0, 6.1, 7.8, 39], "900 K": [10, 10, 11, 37]}, "conductivity_over_relaxation_time_by_axis_1e18_per_ohm_m_s": {"a": {"300 K": [2.0, 2.0, 6.8, 55], "600 K": [7.3, 7.4, 9.6, 53], "900 K": [13, 13, 15, 51]}, "c": {"300 K": [1.2, 1.3, 4.2, 10], "600 K": [3.3, 3.4, 4.1, 9.6], "900 K": [4.5, 4.6, 4.9, 8.6]}}, "undoped_seebeck_coefficient_microvolt_per_K": {"300 K": -15, "600 K": -50, "900 K": -61}, "undoped_seebeck_coefficient_with_scattering_by_density_of_states_microvolt_per_K": {"300 K": 28, "600 K": 13, "900 K": 7}, "undoped_seebeck_coefficient_by_axis_microvolt_per_K": {"a": {"300 K": -9, "600 K": -53, "900 K": -67}, "c": {"300 K": -34, "600 K": -36, "900 K": -25}}, "undoped_conductivity_over_relaxation_time_1e18_per_ohm_m_s": {"300 K": 1.7, "600 K": 6.0, "900 K": 10}, "undoped_conductivity_over_relaxation_time_by_axis_1e18_per_ohm_m_s": {"a": {"300 K": 2.0, "600 K": 7.3, "900 K": 13}, "c": {"300 K": 1.2, "600 K": 3.3, "900 K": 4.5}}, "undoped_carriers_of_each_sign_per_cm3": {"300 K": 1.4e+19, "600 K": 6.4e+19, "900 K": 1.3e+20}, "fermi_level_above_the_conduction_band_bottom_eV": {"300 K": [-0.04, -0.03, 0.03, 0.21], "600 K": [-0.04, -0.04, 0.0, 0.2], "900 K": [-0.05, -0.05, -0.02, 0.19]}, "conductivity_mass_in_electron_masses": {"300 K": [0.47, 0.47, 0.49, 0.7], "600 K": [0.56, 0.56, 0.57, 0.73], "900 K": [0.64, 0.64, 0.65, 0.78]}, "seebeck_mass_in_electron_masses": {"300 K": [1.5, 1.5, 1.5, 1.1], "600 K": [1.4, 1.4, 1.4, 1.1], "900 K": [1.3, 1.3, 1.3, 1.1]}, "highest_power_factor_over_relaxation_time_1e10_W_per_m_K2_s": {"300 K": 15, "600 K": 26, "900 K": 32}, "doping_at_that_power_factor_per_cm3": {"300 K": 1e+20, "600 K": 4e+20, "900 K": 6e+20}, "seebeck_coefficient_at_that_power_factor_microvolt_per_K": {"300 K": -135, "600 K": -121, "900 K": -114}, "gap_of_these_bands_eV": 0.07}, "ground_state": {"method": "r²SCAN+rVV10", "program": "dft", "energy_above_hull_meV_per_atom": 141, "magnetic_order": "none"}, "notes_on_the_results": {"notes": ["The bands are r²SCAN's, corrected by a fit to HSE06's own levels at 39 k-points. Near the edges the fit misses a point that is left out of it by about 2 meV, on average.", "The bands have a gap of 0.07 eV, against an overlap of 0.05 eV in r²SCAN with spin–orbit coupling. A narrow gap or an overlap can change much with the method, and these results with it. HSE06 was made self-consistent on a thin k-mesh, which can widen a narrow gap by about 0.05 eV.", "The sums count the calculated bands' states within 1.2 eV of the band edges, with BoltzTraP2's limit on the Fermi function's argument (fd._FD_XMAX) set to 60. For the second set, our script finds the mean squared velocity at each energy in bins of 0.005 meV, on up to eight randomly shifted k-meshes.", "BoltzTraP2 interpolated the bands from 1,609 k-points that symmetry leaves distinct, and misses further points near the edges by about 1 meV. The crystal's lattice planes lie up to 16.5 Å apart, so each k-point near a band edge was put on a line of 16 across the zone, at right angles to those planes. As a check, the sums were repeated with lines of half as many, and with a Fourier series that is smoother from one line to the next, and on a coarser mesh of the interpolated bands, each time with other random shifts. That changes the given tables of Seebeck coefficients and conductivities by 1% or less, with a coefficient's size taken as at least 86 μV/K and at most 500.", "If the real crystal has a gap, even HSE06 may leave it too narrow or closed, since the structure was relaxed without one, which can move the bonds that set it.", "The undoped crystal's own electrons and holes change the coefficient by 10 μV/K or more up to 10¹⁹ per cm³ at 300 K, up to 10²⁰ at 600 K and up to 10²⁰ at 900 K, and the second set's often at heavier doping and lower temperature too. Those values hang on the gap, and on giving electrons and holes the same relaxation time.", "The undoped values hang on the gap, and the coefficient above all on the assumption that electrons and holes have the same relaxation time. At 300, 600 and 900 K the two sets disagree even in its sign, so the bands alone don't settle it.", "The remaining notes are on the crystal's structure and ground state.", "The ground state's bands, in r²SCAN+rVV10, touch or overlap only slightly, and that functional can close a real gap."]}, "run_times": {"this_property": ["r²SCAN single point, 2 runs (9 atoms): 7 s (72 k-points) and 10 s (441 k-points) on 4 vCPUs (AMD EPYC).", "r²SCAN single point with band energies, 2 runs (9 atoms, 324 k-points): 11 s (bands at 143 k-points) and 11 s (bands at 440 k-points) on 16 vCPUs (AMD EPYC).", "r²SCAN single point with band energies, 2 runs (9 atoms, 324 k-points): 8 s (bands at 15 k-points) and 10 s (bands at 38 k-points) on 4 vCPUs (AMD EPYC).", "r²SCAN+SOC single point with band energies, 5 runs (9 atoms, 288 k-points): from 10 s (bands at 5 k-points) to 31 s (bands at 115 k-points) on 16 vCPUs (AMD EPYC), summing to 93 s.", "Gaussian-process model of a hybrid's correction to the bands, 3 runs: 1 to 2 s each on 4 vCPUs (AMD EPYC), summing to 4 s.", "HSE06+SOC single point with band energies, 2 runs (9 atoms, 25 k-points, light settings): 1.7 min (bands at 15 k-points) and 1.8 min (bands at 19 k-points) on 16 vCPUs (AMD EPYC).", "r²SCAN+SOC single point with band energies, 9 runs (9 atoms, 288 k-points): from 26 s (bands at 152 k-points) to 70 s (bands at 153 k-points) on 16 vCPUs (Intel Xeon), summing to 6.1 min.", "BoltzTraP2, band interpolation and Boltzmann transport, 4 runs (9 atoms, 5 bands): from 17 s (813 irreducible k-points) to 1.9 min (1,609 irreducible k-points) on 4 vCPUs (Intel Xeon), summing to 4.8 min.", "Together these used 3.4 vCPU-hours."]}}